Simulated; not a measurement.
{"formula": "EuAuIn2", "space_group": "Cmcm", "property": "Bader charges", "method": {"name": "r²SCAN, with Bader's analysis of the density", "program": "our DFT code", "known_error": "In our tests on over 100 crystals, our DFT code's and VASP's mean charges of an element differed by 0.01 e in the median, and by about 0.3 e at most, in perchlorates, where our DFT code's match a calculation with all the electrons."}, "notes": ["A Bader charge is not an oxidation state: in a salt it's usually smaller, and in an alloy it also counts how the atoms share the space.", "Our own script averages the atoms' charges, and gives any maximum of the density on a bond between two like atoms of a non-metal or metalloid to those atoms.", "Electrons between the atoms, as in an electride, count as an atom's unless the density has a maximum there.", "The values leave out spin–orbit coupling.", "The remaining notes are on the crystal's structure and ground state.", "r²SCAN puts Eu's filled 4f levels too high, which narrows the gap of a compound of divalent Eu or closes it, and its volume can be 5% too small.", "r²SCAN can choose the wrong magnetic order in a metal."], "caution": "The crystal's structure or ground state is in some doubt; see the notes after the results.", "structure": {"cell": {"a": 4.683, "b": 11.093, "c": 7.542}, "sites": [["Eu", "4c", 0, 0.077, 0.25], ["Au", "4c", 0, 0.7903, 0.25], ["In", "8f", 0, 0.3647, 0.0516]], "relaxed_in": "r²SCAN", "starting_structure": "a measured one from the Crystallography Open Database"}, "values": {"mean_charges_e": {"Eu": 1.29, "Au": -1.29, "In": 0.0}, "mean_basin_volumes_Å3": {"Eu": 21.2, "Au": 27.6, "In": 24.6}}, "ground_state": {"method": "r²SCAN", "program": "our DFT code", "energy_above_hull_meV_per_atom": 0, "magnetic_order": "ferromagnetic", "kind_of_order_is_decided_in_this_method": false}, "notes_on_the_results": {"notes": ["The remaining notes are on the crystal's structure and ground state.", "The magnetic order is undecided, since the lowest states are too close to rank with confidence.", "Spin–orbit coupling takes the ground state's density of states at the Fermi level from 0.47 to 0.79 per eV per atom. So large a change may come from a sharp peak, and is then unreliable."]}, "run_times": {"this_property": ["Our DFT code, r²SCAN single point with Bader charges (8 atoms, 540 k-points, spin-polarised): 37 s on 16 vCPUs (AMD EPYC)."]}}